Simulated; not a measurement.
{"material": "ScNi₂ on O-terminated diamond(001)", "family": "contacts to diamond", "design": {"semiconductor": "diamond", "face": "(001)", "contact": "ScNi2", "termination": "O"}, "name": "ScNi₂ on O-terminated diamond(001)", "semiconductor": "diamond", "semiconductor_face": "(001)", "contact": "ScNi2", "contact_structure": "relaxed from COD 1522484", "contact_space_group": "Fd-3m", "spin": "none, so any magnetic order is left out", "terminating_element": "O", "segregated_element": null, "method": "Periodic cells of alternating semiconductor and contact, each with two interfaces and its own orientation of the contact, which takes the strain. The learned potential PET-MAD chose each cell's endings and arrangement. Our DFT code then relaxed all but the semiconductor's middle in r²SCAN (PAW, 480 eV). A barrier joins r²SCAN's Fermi level to the bulk's HSE06 band edges through the electrostatic potential in that middle, with spin–orbit coupling in the valence edge. It and the interface energy are means of the cell's two interfaces. The interface energy is against the bulk semiconductor and the strained contact, whose strain energy is the learned potential's, at the chemical potentials given, which are in the middle of any range that is left free, and against the pure element for any added atoms. That with no reservoir has each cell at the potentials that favour it least, of those that the two crystals allow. A relaxation has settled once its forces are under 0.12 eV/Å and the next step promises under 0.03 eV, or once they are under 0.35 eV/Å and two steps have gained under 0.03 eV.", "check_against_measurements": {"summary": "This method failed its comparison with measurements on such contacts. Against published hole barriers of 38 contacts on bare or terminated diamond, it was 0.62 eV off (root mean square), and 0.31 eV too high on average. The difference between two contacts or terminations was 0.66 eV off, which ties with the 0.67 eV of predicting none. Compounds and interface energies are unchecked. That comparison came before terminated faces were made to keep their order, and a rerun of most of those cases was no better. The calculated gap is 5.30 eV, against a measured 5.47 (as quoted by Baumann and Nemanich, Journal of Applied Physics 83, 2072, 1998). So these values are this method's, and aren't known to be a real contact's.", "properties": {}}, "notes": ["with one cell, the barrier is that of the arrangement found, and another search could give a different one", "the interface energy includes the added atoms' binding, against their own gas or crystal, so it can be negative", "every interface is clean and at 0 K; the search lets the outer 3 to 4 Å of each crystal mix, which for a reactive metal can take up most or all of the contact, as that may be only 11 Å thick", "the search is short and can miss the lowest arrangement, and the barriers have no image lowering or band bending", "the k-mesh is shifted to leave out the zone's centre, so states at a band's very edge aren't sampled; a negative barrier means that the Fermi level lies in the band, and its size is rough", "VASP supplied the band edges' small steps from the k-mesh to the true extrema, and the spin–orbit shift", "each face has one terminating atom for each of its outer atoms, and the search favoured arrangements that keep that layer on it under the contact"], "electron_barrier_eV": 3.84, "hole_barrier_eV": 1.46, "hse06_band_gap_eV": 5.3, "interface_energy_J_per_m2": -5.02, "interface_energy_with_no_reservoir_J_per_m2": -4.78, "values_are": "means over the cells", "cells_without_a_result": 0, "barrier_standard_error_eV": 0.52, "barrier_standard_error_is": "from the 0.52 eV by which such a contact's cells usually scatter", "chemical_potentials_against_the_elements_eV": {"C": 0.0, "Sc": -0.75, "Ni": -0.38}, "cells": [{"contact_face": "(100)", "contact_strains_percent": [4.0, 4.0], "area_angstrom2": 25.4, "formula": "C88Ni14O8Sc8", "electron_barrier_eV": 3.84, "hole_barrier_eV": 1.46, "interface_energy_J_per_m2": -5.02, "rough_electron_barriers_at_the_semiconductors_upper_and_lower_faces_from_the_field_in_its_middle_eV": [4.09, 3.59], "k_mesh": [6, 6, 1], "largest_force_eV_per_angstrom": 0.232, "relaxation_settled": true, "thickest_mixed_layer_angstrom": 0.0, "contact_atoms": 22, "contact_atoms_over_3.6_angstrom_from_the_semiconductors": 16, "structure_from_the_learned_potential": {"lattice_angstrom": [[5.035, 0.0, 0.0], [0.0, 5.035, 0.0], [-1.151, -1.178, 34.463]], "species": ["Sc", "Ni", "Ni", "Sc", "Ni", "Ni", "Sc", "O", "O", "O", "O", "C", "C", "C", "C", "C", "C", "C", "C", "C", "C", "C", "C", "C", "C", "C", "C", "C", "C", "C", "C", "C", "C", "C", "C", "C", "C", "C", "C", "C", "C", "C", "C", "C", "C", "C", "C", "C", "C", "C", "C", "C", "C", "C", "C", "C", "C", "C", "C", "C", "C", "C", "C", "C", "C", "C", "C", "C", "C", "C", "C", "C", "C", "C", "C", "C", "C", "C", "C", "C", "C", "C", "C", "C", "C", "C", "C", "C", "C", "C", "C", "C", "C", "C", "C", "C", "C", "C", "C", "O", "O", "O", "O", "Sc", "Sc", "Ni", "Ni", "Ni", "Ni", "Sc", "Ni", "Ni", "Sc", "Ni", "Ni", "Sc", "Ni", "Ni"], "cartesian_positions_angstrom": [[2.509, 2.514, -13.859], [5.028, 3.772, -13.256], [5.03, 1.251, -13.255], [2.511, -0.003, -11.776], [1.209, 2.514, -11.616], [3.812, 2.513, -11.618], [5.028, 5.033, -10.917], [1.321, 1.232, -10.15], [1.319, 3.798, -10.152], [3.696, 1.23, -10.152], [3.696, 3.8, -10.156], [1.714, 1.27, -8.817], [1.706, 3.763, -8.82], [3.305, 3.776, -8.822], [3.312, 1.269, -8.816], [1.324, 2.517, -8.018], [3.687, 2.522, -8.015], [3.682, 5.04, -8.011], [1.336, -0.002, -8.014], [5.027, 5.035, -7.206], [-0.012, 2.512, -7.205], [2.504, 2.517, -7.031], [2.509, 5.035, -7.034], [5.036, 1.256, -6.277], [-0.009, 3.774, -6.275], [2.519, 1.26, -6.178], [2.515, 3.773, -6.169], [3.782, 3.776, -5.333], [1.246, 1.26, -5.339], [3.79, 1.255, -5.339], [1.237, 3.772, -5.339], [3.789, 5.036, -4.444], [1.247, 5.036, -4.449], [3.788, 2.511, -4.451], [1.246, 2.514, -4.448], [2.518, 2.518, -3.561], [2.518, 0.0, -3.561], [0.0, 2.518, -3.561], [0.0, 0.0, -3.561], [2.518, 3.777, -2.67], [2.518, 1.259, -2.67], [0.0, 3.777, -2.67], [0.0, 1.259, -2.67], [3.777, 1.259, -1.78], [3.777, 3.777, -1.78], [1.259, 1.259, -1.78], [1.259, 3.777, -1.78], [3.777, 2.518, -0.89], [3.777, 5.036, -0.89], [1.259, 2.518, -0.89], [1.259, 5.036, -0.89], [0.0, 0.0, 0.0], [0.0, 2.518, 0.0], [2.518, 0.0, 0.0], [2.518, 2.518, 0.0], [0.0, 1.259, 0.89], [0.0, 3.777, 0.89], [2.518, 1.259, 0.89], [2.518, 3.777, 0.89], [1.259, 3.777, 1.78], [1.259, 1.259, 1.78], [3.777, 3.777, 1.78], [3.777, 1.259, 1.78], [1.259, 0.0, 2.67], [1.259, 2.518, 2.67], [3.777, 0.0, 2.67], [3.777, 2.518, 2.67], [2.518, 2.518, 3.561], [2.518, 0.0, 3.561], [5.036, 2.518, 3.561], [5.036, 0.0, 3.561], [2.508, 3.778, 4.442], [2.514, 1.261, 4.442], [5.025, 3.772, 4.458], [5.028, 1.259, 4.458], [3.751, 3.778, 5.339], [1.269, 1.254, 5.337], [1.264, 3.77, 5.334], [3.755, 1.258, 5.34], [3.755, 2.521, 6.227], [1.267, 5.03, 6.219], [1.274, 2.51, 6.232], [3.761, 5.035, 6.226], [5.028, 2.518, 7.074], [5.034, 5.038, 7.07], [2.514, 2.524, 7.172], [2.516, 5.041, 7.167], [5.032, 3.778, 7.933], [5.028, 1.26, 7.932], [2.507, 1.266, 8.093], [2.516, 3.787, 8.093], [3.852, 1.26, 8.907], [1.17, 3.78, 8.899], [3.853, 3.778, 8.908], [1.173, 1.263, 8.904], [4.21, 2.518, 9.724], [4.202, 5.036, 9.73], [0.826, 2.519, 9.718], [0.832, 0.006, 9.728], [3.811, 5.015, 11.048], [3.823, 2.526, 11.044], [1.224, 2.527, 11.029], [1.228, 5.019, 11.041], [2.513, 1.26, 11.946], [5.03, 3.771, 12.176], [2.385, 3.768, 13.582], [1.376, 1.432, 14.339], [3.892, 0.12, 14.695], [3.973, 2.522, 14.691], [1.18, 3.918, 15.48], [5.102, 1.328, 16.422], [2.638, 1.346, 16.382], [3.776, 3.849, 17.15], [1.356, 2.59, 18.008], [1.362, 0.094, 18.02], [3.871, 1.333, 18.829], [2.593, 3.854, 19.636], [5.138, 3.856, 19.614]]}, "structure_relaxed_in_r2scan": {"lattice_angstrom": [[5.035, 0.0, 0.0], [0.0, 5.035, 0.0], [-1.18, -1.161, 34.457]], "species": ["Sc", "Ni", "Ni", "Sc", "Ni", "Ni", "Sc", "O", "O", "O", "O", "C", "C", "C", "C", "C", "C", "C", "C", "C", "C", "C", "C", "C", "C", "C", "C", "C", "C", "C", "C", "C", "C", "C", "C", "C", "C", "C", "C", "C", "C", "C", "C", "C", "C", "C", "C", "C", "C", "C", "C", "C", "C", "C", "C", "C", "C", "C", "C", "C", "C", "C", "C", "C", "C", "C", "C", "C", "C", "C", "C", "C", "C", "C", "C", "C", "C", "C", "C", "C", "C", "C", "C", "C", "C", "C", "C", "C", "C", "C", "C", "C", "C", "C", "C", "C", "C", "C", "C", "O", "O", "O", "O", "Sc", "Sc", "Ni", "Ni", "Ni", "Ni", "Sc", "Ni", "Ni", "Sc", "Ni", "Ni", "Sc", "Ni", "Ni"], "cartesian_positions_angstrom": [[2.517, 2.518, -13.929], [5.041, 3.756, -13.27], [5.042, 1.278, -13.271], [2.524, -0.001, -12.106], [1.262, 2.518, -11.616], [3.785, 2.517, -11.618], [5.042, 5.036, -10.924], [1.318, 1.235, -10.146], [1.317, 3.801, -10.146], [3.73, 1.236, -10.148], [3.728, 3.801, -10.15], [1.715, 1.264, -8.835], [1.716, 3.773, -8.835], [3.331, 3.773, -8.839], [3.33, 1.26, -8.838], [1.339, 2.519, -8.023], [3.7, 2.517, -8.026], [3.698, 5.034, -8.015], [1.341, 0.0, -8.017], [5.038, 5.038, -7.202], [0.002, 2.52, -7.212], [2.521, 2.516, -7.04], [2.519, 5.038, -7.036], [5.038, 1.264, -6.281], [0.002, 3.775, -6.281], [2.519, 1.26, -6.181], [2.523, 3.775, -6.187], [3.79, 3.776, -5.34], [1.249, 1.258, -5.338], [3.791, 1.26, -5.341], [1.253, 3.778, -5.344], [3.789, 5.036, -4.451], [1.246, 5.034, -4.45], [3.79, 2.517, -4.45], [1.245, 2.52, -4.452], [2.518, 2.518, -3.561], [2.518, 0.0, -3.561], [0.0, 2.518, -3.561], [0.0, 0.0, -3.561], [2.518, 3.777, -2.67], [2.518, 1.259, -2.67], [0.0, 3.777, -2.67], [0.0, 1.259, -2.67], [3.777, 1.259, -1.78], [3.777, 3.777, -1.78], [1.259, 1.259, -1.78], [1.259, 3.777, -1.78], [3.777, 2.518, -0.89], [3.777, 5.036, -0.89], [1.259, 2.518, -0.89], [1.259, 5.036, -0.89], [0.0, 0.0, 0.0], [0.0, 2.518, 0.0], [2.518, 0.0, 0.0], [2.518, 2.518, 0.0], [0.0, 1.259, 0.89], [0.0, 3.777, 0.89], [2.518, 1.259, 0.89], [2.518, 3.777, 0.89], [1.259, 3.777, 1.78], [1.259, 1.259, 1.78], [3.777, 3.777, 1.78], [3.777, 1.259, 1.78], [1.259, 0.0, 2.67], [1.259, 2.518, 2.67], [3.777, 0.0, 2.67], [3.777, 2.518, 2.67], [2.518, 2.518, 3.561], [2.518, 0.0, 3.561], [5.036, 2.518, 3.561], [5.036, 0.0, 3.561], [2.516, 3.776, 4.448], [2.518, 1.259, 4.446], [5.037, 3.777, 4.456], [5.035, 1.259, 4.455], [3.764, 3.776, 5.341], [1.272, 1.263, 5.34], [1.272, 3.781, 5.345], [3.763, 1.257, 5.34], [3.768, 2.516, 6.23], [1.274, 5.042, 6.233], [1.276, 2.52, 6.234], [3.769, 5.035, 6.23], [5.038, 2.519, 7.076], [5.038, 5.035, 7.076], [2.524, 2.517, 7.172], [2.523, 5.035, 7.17], [5.036, 3.777, 7.933], [5.037, 1.259, 7.932], [2.516, 1.258, 8.095], [2.516, 3.777, 8.095], [3.853, 1.261, 8.912], [1.182, 3.776, 8.91], [3.851, 3.778, 8.91], [1.182, 1.258, 8.914], [4.209, 2.518, 9.731], [4.208, 5.038, 9.732], [0.818, 2.516, 9.726], [0.818, -0.0, 9.729], [3.814, 5.028, 11.052], [3.815, 2.527, 11.051], [1.224, 2.528, 11.039], [1.223, 5.03, 11.045], [2.514, 1.262, 11.95], [5.037, 3.773, 12.177], [2.401, 3.784, 13.521], [1.247, 1.493, 14.308], [3.894, 0.138, 14.679], [3.949, 2.542, 14.687], [1.197, 3.949, 15.443], [5.094, 1.351, 16.408], [2.598, 1.371, 16.334], [3.775, 3.873, 17.139], [1.335, 2.609, 17.991], [1.341, 0.116, 17.999], [3.848, 1.353, 18.795], [2.565, 3.875, 19.64], [5.145, 3.874, 19.624]]}}], "notes_on_the_results": {"notes": ["the search could add or remove atoms at the chemical potentials given, as if from a reservoir, and the interface energy includes what that gained; had the two crystals been their only source, with pure elements left over, the same cells would give −4.78 J/m², or less if those elements reacted in turn"]}, "run_times": ["structure search with the learned potential PET-MAD, 2 runs (118 to 167 atoms): 999 to 1,355 s each on 16 vCPUs (AMD EPYC).", "r²SCAN relaxation in our DFT code (118 atoms): 259 s on 16 vCPUs (AMD EPYC).", "r²SCAN single point in our DFT code (118 atoms): 642 s on 16 vCPUs (Intel Xeon)."]}